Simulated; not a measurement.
{"material": "amorphous Al₆₁Si₂₅B₁₄ oxide", "nominal_atomic_percent": {"Al": 23.24, "B": 5.33, "O": 61.9, "Si": 9.52}, "how_its_cells_were_made": "The learned potential PET-MAD-S 1.6 cooled 6 melts of about 100 atoms (starting temperature 3600 to 4300 K) at 100 to 120 K/ps, with its pressure corrected to DFT's, to 45% of their starting temperature, and then to 300 K in a few ps. VASP, in r²SCAN+rVV10 without spin, then relaxed each glass's atoms and volume at 0 K. Springs kept the hot anions from pairing. So fast a quench leaves more disorder than a real glass has, and the composition may really crystallise or unmix.", "cell": "Number 2 of 6. One cell's values scatter about the glass's.", "atoms_in_the_cell": {"Al": 24, "B": 6, "O": 63, "Si": 9}, "structure": {"method": "A learned potential's quench, last relaxed in r²SCAN+rVV10 by our DFT code.", "cubic_cell_side_angstrom": 10.622, "positions_angstrom": {"Al": [[1.61, 9.36, 4.76], [10.41, 9.59, 6.91], [5.79, 8.63, 1.73], [1.72, 10.43, 9.17], [1.83, 0.06, 1.86], [9.24, 0.39, 9.77], [0.7, 6.47, 0.0], [4.16, 0.26, 0.35], [7.82, 8.23, 8.3], [3.03, 8.14, 10.58], [2.74, 5.59, 8.68], [4.92, 2.68, 5.39], [3.26, 6.26, 5.61], [2.9, 5.13, 1.26], [6.21, 5.5, 1.59], [9.36, 5.02, 5.82], [2.45, 8.37, 7.3], [0.23, 7.11, 4.82], [0.1, 4.96, 2.68], [9.47, 1.13, 1.91], [3.87, 2.44, 8.52], [2.94, 0.55, 6.6], [8.09, 0.32, 6.79], [3.71, 1.09, 3.7]], "B": [[8.0, 1.9, 4.22], [1.27, 8.02, 2.28], [8.16, 9.28, 0.41], [4.35, 6.67, 3.2], [0.29, 6.75, 7.75], [6.86, 2.38, 1.84]], "O": [[5.27, 4.37, 5.4], [2.28, 10.53, 0.19], [4.36, 9.01, 0.72], [0.02, 10.5, 8.87], [1.79, 9.16, 2.89], [3.21, 6.7, 7.37], [6.7, 4.79, 3.1], [4.5, 6.85, 4.52], [9.81, 0.78, 6.47], [2.99, 6.34, 10.32], [7.09, 2.84, 4.79], [4.09, 2.02, 10.46], [0.42, 0.8, 2.42], [4.86, 4.62, 0.84], [9.67, 6.83, 0.16], [7.66, 0.52, 4.89], [7.32, 3.02, 0.74], [1.46, 7.95, 0.89], [8.39, 6.64, 8.55], [7.2, 5.91, 0.28], [9.57, 1.94, 0.24], [2.57, 8.82, 9.03], [9.39, 2.1, 4.29], [0.51, 8.08, 7.75], [5.68, 2.43, 8.51], [1.11, 5.25, 1.16], [7.35, 8.49, 1.07], [1.24, 2.27, 5.56], [6.02, 9.89, 2.89], [3.97, 2.0, 6.67], [6.07, 9.18, 5.39], [0.89, 6.02, 8.81], [1.09, 3.78, 3.46], [5.75, 0.17, 10.01], [6.27, 0.16, 7.31], [6.12, 8.23, 7.92], [9.69, 3.47, 6.48], [3.14, 3.98, 8.69], [3.52, 0.58, 2.1], [10.03, 5.59, 4.28], [3.24, 6.2, 2.61], [2.39, 4.78, 5.53], [10.53, 8.88, 5.12], [2.05, 7.66, 5.38], [5.44, 7.0, 2.31], [8.02, 1.08, 8.6], [3.45, 2.74, 4.23], [8.94, 10.34, 0.91], [8.3, 9.3, 9.66], [5.23, 1.02, 4.57], [2.74, 0.11, 4.76], [0.6, 7.12, 2.99], [5.51, 2.32, 2.04], [10.43, 6.24, 6.57], [3.94, 9.51, 6.89], [7.8, 1.69, 2.67], [2.94, 3.41, 1.63], [7.7, 5.36, 5.59], [9.45, 4.03, 1.86], [2.73, 0.98, 8.38], [8.63, 9.28, 7.1], [9.04, 4.42, 9.83], [1.57, 9.95, 6.71]], "Si": [[2.02, 3.47, 4.67], [5.53, 9.3, 6.92], [6.26, 10.4, 4.36], [8.92, 3.45, 0.48], [6.72, 4.51, 4.68], [8.52, 5.98, 10.03], [10.23, 2.19, 5.71], [4.37, 3.06, 1.04], [6.36, 1.05, 8.81]]}}, "density": {"method": "The volume that VASP's r²SCAN+rVV10 gave after the learned potential's quench.", "known_error": "It was 4% from the measured density (root mean square) in 45 oxide glasses and dense films.", "g_per_cm3": 2.73}, "thermal_conductivity": {"method": "Calculated by the harmonic theory of Allen and Feldman, in r²SCAN+rVV10 without spin, by our plane-wave PAW DFT code. That relaxed the cell's atoms again at its volume, to 0.003 eV/Å, and found its force constants by perturbation theory, at 500 eV and Γ. They were interpolated to 4×4×4 wavevectors, with the long-ranged forces of the Born charges. A mode's diffusivity sums its couplings to the others by the heat flux, and we gave that sum's delta function a Gaussian's standard deviation of 1.5 meV, which is four spacings of the lower half of the modes. The modes have Bose–Einstein statistics, and the structure is frozen at every temperature. Anharmonicity, the long free paths of sound waves, any electrons' heat and a film's interfaces are left out.", "known_error": "It usually reads low, and it failed its check on films. For about 55 bulk oxide glasses at room temperature, it gave a median 0.8 of the measured value, and 0.65 to 1.1 for eight in ten. About a quarter of those were measured as diffusivities, which we multiplied by our own heat capacities. For 19 oxide and nitride films the median was 0.8 too, but that range was 0.5 to 1.6, and it predicted the changes between one laboratory's films no better than assuming none. In–Zn and In–Ga–Zn oxides read 0.45 to 0.75, and no oxide of Hf or Zr could be checked. Other temperatures are nearly unchecked, and the cold values can be much lower still, as Si₃N₄'s was at 100 K.", "cautions": ["Some of these results are doubtful; see the notes after them."], "at_300_k_w_per_m_k": 1.06, "along_x_y_and_z_at_300_k_w_per_m_k": [1.07, 1.07, 1.06], "by_temperature_w_per_m_k": {"100 K": 0.447, "150 K": 0.674, "200 K": 0.845, "250 K": 0.97, "300 K": 1.06, "400 K": 1.19, "500 K": 1.26, "600 K": 1.3}, "notes_on_the_results": {"cautions": ["In this cell, some interpolated modes away from Γ are imaginary, and are left out."]}}, "dielectric_response": {"method": "Perturbation theory in r²SCAN+rVV10 by our DFT code, on a shifted 2×2×2 mesh, with the ions' part from the harmonic modes at Γ. One soft mode can dominate that part in a cell.", "known_error": "These weren't themselves checked against measurements. In 356 oxide cells both constants were a median 2% above those of a method in VASP, whose static constant erred by about 25% against measured oxides. That one was 1.6 to 1.8 times too high for five of nine films with much La or Zr, and only 0.4 to 0.6 of the four highest measured constants, those of Nb₂O₅, SrTa₂O₆, LaLuO₃ and a bismuth borate.", "electronic_dielectric_constant": 2.54, "static_dielectric_constant": 6.64, "mean_born_charges_e": {"Al": 2.77, "B": 2.2, "O": -1.7, "Si": 3.07}}, "run_times": ["r²SCAN+rVV10 relaxation, perturbation theory with a field and Allen–Feldman sums in our DFT code (102 atoms): 361 s on 16 vCPUs (AMD EPYC)."]}